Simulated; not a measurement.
{"formula": "KAuNpS3", "space_group": "Cmcm", "property": "band gap", "method": {"name": "HSE06, without phonons or spin–orbit coupling", "program": "dft", "known_error": "We have no test on such magnets, and in our tests on four magnetic dioxides of actinides HSE06 missed the measured gap by 0.3 eV on average."}, "notes": ["Whether the gap is direct is judged in the zone of the magnetic cell, which is twice as large as the crystal's primitive cell and folds its bands.", "Spin–orbit coupling, which is left out, splits a partly filled f shell, and may change this gap markedly.", "The remaining notes are on the crystal's structure and ground state.", "A partly filled 5f shell has several states in r²SCAN, and a calculation can end in one that is up to 0.1 eV per atom above the lowest, with another gap and another ranking of the magnetic orders.", "The ground state's moments on neptunium are the spins alone, without the orbital moments that spin–orbit coupling brings. The real moments on neptunium, and their order, may be quite different, or they may vanish.", "r²SCAN puts the filled 5f levels of neptunium too high and the empty ones too low, so the real gap may be much wider than r²SCAN's.", "r²SCAN+rVV10 can choose the wrong magnetic order, or give one to a crystal that really has none."], "caution": "Some of these results are doubtful; see the notes after them.", "structure": {"cell": {"a": 4.056, "b": 13.873, "c": 10.331}, "sites": [["K", "4c", 0, 0.2606, 0.25], ["Au", "4c", 0, 0.5576, 0.25], ["Np", "4a", 0, 0, 0], ["S", "4c", 0, 0.9377, 0.25], ["S", "8f", 0, 0.3706, 0.5386]], "relaxed_in": "r²SCAN+rVV10", "starting_structure": "a calculated one from the Alexandria database"}, "values": {"band_gap_eV": 2.0, "gap_type": "indirect, but nearly direct", "least_direct_gap_eV": 2.03, "band_gap_with_spin_orbit_eV": null}, "ground_state": {"method": "r²SCAN+rVV10", "program": "dft", "energy_above_hull_meV_per_atom": 0, "band_gap_eV": 0.93, "band_gap_with_spin_orbit_eV": 0.82, "magnetic_order": "antiferromagnetic"}, "notes_on_the_results": {"notes": ["HSE06's state is the lower of two that were found with the d or f orbitals filled differently, by 15 meV per atom.", "HSE06 with spin–orbit coupling isn't set up here for magnets. The change that the coupling makes in r²SCAN+rVV10 would leave a gap of 1.89 eV, but what it does to this partly filled shell there needn't hold in HSE06."]}, "run_times": {"this_property": ["HSE06 single point with band energies, 2 runs (24 atoms, 12 k-points, bands at 6 k-points, spin-polarised): 12 to 13 min each on 32 vCPUs (Intel Xeon).", "PBEsol+U single point, 2 runs (24 atoms, 6 k-points, spin-polarised): 48 to 76 s each on 4 vCPUs (Intel Xeon).", "PBEsol+U search for the lowest filling of the orbitals (24 atoms, 6 k-points, spin-polarised, light settings): 19 min on 4 vCPUs (Intel Xeon).", "Together these used 15 vCPU-hours."]}}